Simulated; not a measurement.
{"formula": "Co5GaS8", "space_group": "F-43m", "property": "magnetic ground state among collinear orders", "method": {"name": "r²SCAN", "program": "dft", "known_error": "On insulators without a U in our tests, it told rightly whether a magnet has a net moment or is an antiferromagnet in 124 of 135, missed measured ordered moments by 0.4 μB on average, and gave an order to 9 of 22 that really have none. Its competing phases and elements may have used one too. Put on one zero, their energies agreed within 0.13 meV per atom in nine of ten, but about one magnetic run in fifty ended in another state."}, "notes": ["The moments are spins alone, and a site's is that within a sphere whose radius is about 0.4 of its atom's shortest bond.", "A label such as Co1 counts that element's sites, in the structure's order.", "r²SCAN's large moments can open a gap in a chalcogenide or pnictide of Fe, Co or Ni that is really a metal, as FeSe is, though a real gap may also be over twice as wide."], "caution": "Some of these results are doubtful; see the notes after them.", "values": {"magnetic_order": "antiferromagnetic", "kind_of_order_is_decided_in_this_method": false, "net_moment_μB_per_formula_unit": 0.0, "site_moments_μB": {"Co1": [1.79, -1.79], "Co2": [0.06, -0.06]}, "list_of_orders_from_another_structure_or_filling": [{"order": "parallel spins", "energy_meV_per_magnetic_atom": 0}, {"order": "the ground state's order (spins opposed in half of the Co1–Co1 pairs at 6.73 Å)", "energy_meV_per_magnetic_atom": 18.2}, {"order": "spins opposed in 2/3 of the Co1–Co1 pairs at 6.73 Å", "energy_meV_per_magnetic_atom": 22}, {"order": "spins opposed in 1/4 of the Co1–Co1 pairs at 6.73 Å", "energy_meV_per_magnetic_atom": 27}]}, "structure": {"cell": {"a": 9.525}, "sites": [["Co", "4a", 0, 0, 0], ["Co", "16e", 0.6275, 0.6275, 0.6275], ["Ga", "4c", 0.25, 0.25, 0.25], ["S", "16e", 0.3887, 0.3887, 0.3887], ["S", "16e", 0.8626, 0.8626, 0.8626]], "relaxed_in": "r²SCAN", "starting_structure": "a calculated one from the Alexandria database"}, "ground_state": {"method": "r²SCAN", "program": "dft", "energy_above_hull_meV_per_atom": 20}, "notes_on_the_results": {"notes": ["By their coarse meshes of k-points, the list's energies can be several meV off.", "The runs in the list of orders had another structure, spin state or filling of the orbitals than the ground state, so their energies don't measure the coupling of its spins.", "The magnetic order is undecided, since the lowest states are too close to rank with confidence. One of them has a net moment of 2.0 μB per formula unit, and the values are for another. Spins are opposed in half of the Co1–Co1 pairs at 6.74 Å and in all at 9.53 Å. The spins form alternating (111) layers, 5.5 Å apart. With its spins parallel, the net moment is 2.00 μB per formula unit, which counts the spin outside the spheres too.", "This is the lowest state found from 25 collinear starts. The list's distances and energies, per magnetic atom, are from rougher runs with fewer k-points, on the structure to which parallel spins first relaxed. With the two compared states relaxed and with the full k-points, this state lies 0.7 meV per magnetic atom below parallel spins. The list leaves out further states, from +41 up. The atoms that count as magnetic here are 1/5 of the Co.", "Parallel spins gain 14.2 meV per magnetic atom over the state to which they first led, and 12.8 over their best final run, when they are relaxed from this order's own structure. The comparison of the orders is with that state, on a finer k-mesh than the other final runs', on whose own mesh it lies 0.7 meV per magnetic atom above this one.", "The Co ions lie on a symmetry axis and, by a rough count from the net moment, may have their d level partly filled. Uniform strains that split it led to no clearly lower state, but no run started from a Jahn–Teller distortion that alternates from ion to ion. So r²SCAN could have missed a gap that needs such a distortion, or an order of the orbitals or charges.", "In its magnetic order, a distortion strains the crystal by up to 0.6% and shifts atoms by up to 0.04 Å, which is averaged out in the structure that is given."]}}